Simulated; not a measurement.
{"material": "amorphous SiO₂/largely crystalline HfO₂ with an oxide layer of 50% Dy and 50% V", "family": "dipole layers between amorphous silica and largely crystalline hafnia", "design": {"dopant": "Dy", "codopant": "V", "share": 50}, "added_cations_1e14_per_cm2": {"Dy": 3.63, "V": 3.63}, "method": "Learned potentials made this structure. NEP89 quenched the two films, and PET-MAD relaxed them, and then, with every mass set to 25 u, melted the middle of the stack at 5000 K, held it at 3200 K for 4.5 ps, cooled it to 1400 K in 9 ps and then to 100 K, and relaxed it. r²SCAN in our DFT code at 500 eV (PAW, Γ point, dipole correction) then relaxed it for up to 12 steps, towards 0.12 eV/Å. Atoms tagged 0 stayed where the potentials put them, and those tagged 2 moved as one body. The undoped stacks' and crystalline oxides' values were calculated beforehand in our DFT code, with the same PAW files. A threshold shift is the vacuum step of a blank, which is the same stack with a layer of HfO₂, less this stack's. The learned potential is poor for open 4f shells, so it melted Y in place of Dy, and only the DFT relaxation tells the two apart. There Dy is trivalent, with its 4f electrons held in the core, so their levels are left out of the gap.", "check_against_measurements": "This method missed its check: for six elements, differences between mean shifts were 0.32 V off, where 0.25 was allowed and predicting no change gives 0.44. That supports a large change's direction, and not its size. The other quantities are unchecked. Measured with Dy alone, in other stacks: about −0.25 V from a 1 nm cap, of which an unknown share reached the interface (Van Elshocht et al., Journal of Vacuum Science and Technology B 27, 209, 2009). No measured shift was compared for V.", "limits": "There is no silicon channel, gate metal or fixed charge, and the layer was put at the interface by hand. The potentials have no explicit long-range electrostatics. PET-MAD's energies favour large dipoles more than r²SCAN's do, so it probably exaggerates differences between layers. The slab's free faces can set its gap. The melt's height is fixed by an assumed volume for each oxide, which the added thickness mostly repeats.", "note": "This is one small glass. Its step scatters from glass to glass by 0.6 to 1.2 V, depending on the layer, so only the mean of many is a prediction. A state's shares are as our DFT code divides it among the atoms, and another division would give other shares.", "caution": "Some of these results are doubtful; see the notes after them.", "zero_of_the_shifts": "The blank only adds HfO₂ to HfO₂, which should shift nothing, yet its vacuum step lies 0.26 ± 0.05 V from that of the stack with no layer, for an unknown cause. So the zero of these shifts is unsure by about that much, and those from the blank were mostly more negative than the measured ones.", "threshold_shift_of_all_cells_V": {"mean": -0.297, "standard_error": 0.083, "cells": 126, "mean_from_the_stack_with_no_layer": -0.037}, "r2SCAN": {"vacuum_step_hafnia_less_silica_eV": -0.844, "slab_gap_eV": 2.783, "highest_filled_state_shares": {"O": 0.95, "Si": 0.0, "Hf": 0.05, "Dy": 0.0, "V": 0.0}, "lowest_empty_state_shares": {"O": 0.26, "Si": 0.01, "Hf": 0.01, "Dy": 0.02, "V": 0.71}, "threshold_shift_V": -0.858, "largest_force_left_eV_per_angstrom": 0.111, "dopants": {"Dy": {"effective_coordination_number": 5.62, "oxygen_bond_angstrom": 2.283, "share_of_its_oxygens_on_Si": 0.24, "share_of_its_oxygens_on_Hf": 0.38}, "V": {"effective_coordination_number": 3.68, "oxygen_bond_angstrom": 1.714, "share_of_its_oxygens_on_Si": 0.25, "share_of_its_oxygens_on_Hf": 0.25}}, "Si_O_Si_bridges": 45, "oxygens_on_one_Si": 6, "O_O_bonds": 0}, "structure_from_the_learned_potentials": {"cell_angstrom": [10.5, 10.5, 29.0], "elements": "O O O O O Si Si Si Si O Si Si O O O O O O O O Si Si O O Si Si O O O O Si O O Si Si O O Si O O Si Si Si Si O Si O O O O O O Si Si O O O Si O O O O O Si O O O O O Si O O Hf O Hf Hf Hf Hf O O O O O O O O O O O Hf O O O O O O O O O O O O O O Hf Hf Hf O O O O O Hf Hf Hf O O O O O Hf Hf Hf Hf Hf Hf O Hf O Hf Hf O O O O O Hf Hf O O Hf O O O O O O Dy O O Dy O V V V O Dy O Dy O O O O V O O O O", "tags": "011010011110010011100101011000111100001111111011100001110000000000111001221111211121211221222121121212211212212121211212122122221122111121222112111111111111111111111111", "positions_angstrom": [[1.5, 6.109, 8.489], [2.561, 1.951, 12.311], [1.208, 0.551, 14.081], [9.453, 1.032, 5.162], [8.791, 0.013, 14.63], [4.208, 8.184, 6.168], [9.647, 2.476, 5.957], [9.057, 6.175, 11.067], [1.376, 0.852, 12.486], [1.309, 8.483, 9.466], [7.226, 4.304, 9.485], [3.072, 6.487, 8.356], [7.533, 4.379, 7.859], [7.852, 7.103, 11.63], [8.498, 3.562, 5.544], [2.8, 2.696, 7.482], [2.322, 1.905, 9.779], [0.482, 4.53, 14.249], [2.466, 7.655, 11.786], [9.347, 2.106, 7.52], [7.524, 4.675, 6.272], [1.024, 4.998, 12.813], [7.769, 8.031, 7.601], [3.877, 3.87, 10.727], [6.704, 9.218, 7.631], [0.41, 7.27, 8.788], [8.069, 7.84, 14.159], [3.265, 4.152, 5.397], [8.193, 6.123, 5.888], [9.105, 8.671, 5.361], [2.561, 2.968, 11.027], [5.967, 2.459, 12.743], [9.23, 0.509, 9.669], [6.518, 1.91, 11.351], [9.963, 10.041, 5.674], [0.976, 9.902, 5.154], [5.645, 8.907, 6.446], [2.952, 1.328, 8.346], [5.637, 0.639, 10.861], [3.68, 9.416, 10.271], [3.447, 6.931, 12.847], [2.253, 8.864, 10.75], [9.232, 0.534, 11.293], [4.565, 5.364, 10.654], [9.83, 6.955, 9.916], [2.338, 2.895, 5.925], [7.955, 1.321, 11.861], [3.692, 6.452, 9.83], [8.494, 4.813, 10.386], [3.351, 7.867, 7.521], [0.69, 3.065, 5.793], [9.98, 10.101, 7.296], [4.397, 5.188, 6.035], [4.956, 10.229, 9.744], [5.952, 9.157, 9.068], [4.621, 6.055, 12.122], [5.934, 4.643, 5.832], [2.359, 10.478, 5.77], [3.961, 5.355, 7.604], [3.424, 9.337, 5.348], [2.252, 0.192, 7.402], [2.692, 1.472, 5.175], [4.458, 0.77, 8.61], [8.807, 7.499, 6.494], [10.143, 7.243, 7.357], [4.354, 6.725, 5.42], [10.479, 1.396, 11.874], [6.834, 2.82, 10.019], [5.978, 5.251, 9.899], [9.003, 0.622, 8.078], [7.481, 0.161, 7.648], [1.602, 10.012, 11.652], [3.858, 4.691, 23.417], [5.008, 2.94, 23.842], [8.054, 8.147, 19.694], [5.532, 2.724, 18.265], [0.238, 6.714, 18.398], [0.151, 9.939, 18.58], [10.258, 2.95, 23.846], [6.697, 9.864, 20.114], [6.672, 8.051, 18.253], [1.479, 2.919, 20.111], [2.566, 2.947, 23.792], [1.097, 4.757, 18.34], [5.328, 4.691, 22.028], [9.255, 2.989, 19.955], [4.152, 1.16, 17.815], [5.327, 8.193, 22.025], [10.254, 9.948, 23.84], [5.483, 9.803, 18.346], [7.812, 9.947, 23.791], [7.854, 8.197, 21.834], [5.329, 1.194, 22.023], [3.052, 9.328, 16.027], [2.563, 9.944, 23.788], [1.546, 1.078, 18.287], [0.358, 6.303, 16.435], [2.607, 1.199, 21.833], [1.483, 9.958, 20.221], [2.605, 8.198, 21.828], [8.369, 2.71, 15.08], [5.005, 9.943, 23.838], [5.002, 6.441, 23.84], [7.801, 5.27, 15.515], [5.312, 6.433, 18.6], [1.193, 9.949, 22.315], [2.924, 1.238, 19.717], [7.856, 4.695, 21.836], [10.254, 6.446, 23.842], [9.145, 6.233, 19.575], [7.811, 6.45, 23.791], [9.509, 1.142, 18.221], [6.446, 2.943, 22.316], [8.124, 1.164, 19.733], [1.196, 2.95, 22.317], [4.214, 8.125, 18.208], [6.69, 6.395, 20.202], [7.858, 1.199, 21.835], [6.715, 1.073, 18.234], [7.815, 2.947, 23.793], [2.721, 4.753, 19.644], [3.855, 8.192, 23.414], [9.106, 8.196, 23.419], [7.974, 4.564, 19.656], [6.442, 6.443, 22.316], [9.109, 4.696, 23.42], [2.561, 6.448, 23.784], [3.861, 1.193, 23.416], [1.457, 6.514, 20.15], [0.207, 2.804, 18.374], [6.444, 9.944, 22.316], [0.077, 8.198, 22.029], [1.371, 2.899, 16.531], [6.114, 2.926, 16.253], [3.7, 5.172, 17.788], [6.424, 4.673, 18.251], [9.109, 1.198, 23.42], [2.871, 8.245, 19.746], [0.079, 1.202, 22.029], [2.606, 4.693, 21.831], [1.191, 6.447, 22.313], [9.213, 9.915, 20.053], [6.678, 2.857, 20.097], [0.077, 4.697, 22.027], [5.694, 9.508, 16.177], [0.083, 8.395, 14.456], [10.173, 5.89, 12.301], [9.568, 6.332, 14.72], [9.163, 9.533, 11.934], [1.491, 8.305, 18.288], [1.942, 4.88, 16.16], [4.329, 0.504, 14.558], [10.36, 9.987, 14.847], [4.387, 9.372, 15.079], [7.822, 8.58, 12.715], [4.095, 7.896, 13.959], [2.402, 0.981, 16.166], [6.529, 9.564, 12.98], [6.7, 1.245, 14.372], [0.422, 10.23, 16.444], [9.442, 8.303, 18.153], [8.875, 3.836, 17.626], [1.431, 4.086, 11.524], [7.754, 3.742, 16.2], [2.372, 5.804, 13.437], [3.982, 6.39, 20.084], [4.031, 10.02, 19.844], [3.979, 3.047, 19.604]]}, "structure_after_r2SCAN": {"cell_angstrom": [10.5, 10.5, 29.0], "elements": "O O O O O Si Si Si Si O Si Si O O O O O O O O Si Si O O Si Si O O O O Si O O Si Si O O Si O O Si Si Si Si O Si O O O O O O Si Si O O O Si O O O O O Si O O O O O Si O O Hf O Hf Hf Hf Hf O O O O O O O O O O O Hf O O O O O O O O O O O O O O Hf Hf Hf O O O O O Hf Hf Hf O O O O O Hf Hf Hf Hf Hf Hf O Hf O Hf Hf O O O O O Hf Hf O O Hf O O O O O O Dy O O Dy O V V V O Dy O Dy O O O O V O O O O", "tags": "011010011110010011100101011000111100001111111011100001110000000000111001221111211121211221222121121212211212212121211212122122221122111121222112111111111111111111111111", "positions_angstrom": [[1.5, 6.109, 8.489], [2.456, 1.902, 12.296], [1.056, 0.243, 13.92], [9.453, 1.032, 5.162], [8.581, -0.492, 14.338], [4.208, 8.184, 6.168], [9.647, 2.476, 5.957], [9.028, 6.174, 11.049], [1.283, 0.77, 12.39], [1.308, 8.466, 9.404], [7.205, 4.267, 9.466], [3.072, 6.487, 8.356], [7.533, 4.379, 7.859], [7.945, 7.071, 11.817], [8.498, 3.562, 5.544], [2.8, 2.696, 7.482], [2.252, 1.789, 9.754], [0.365, 4.117, 13.988], [2.386, 7.567, 11.727], [9.347, 2.106, 7.52], [7.524, 4.675, 6.272], [0.928, 4.79, 12.657], [7.769, 8.031, 7.601], [3.847, 3.714, 10.595], [6.704, 9.218, 7.631], [0.397, 7.252, 8.783], [7.781, 7.562, 14.345], [3.265, 4.152, 5.397], [8.193, 6.123, 5.888], [9.105, 8.671, 5.361], [2.513, 2.864, 10.961], [5.854, 2.407, 12.684], [9.18, 0.491, 9.662], [6.465, 1.872, 11.315], [9.963, 10.041, 5.674], [0.976, 9.902, 5.154], [5.645, 8.907, 6.446], [2.952, 1.328, 8.346], [5.581, 0.588, 10.86], [3.688, 9.322, 10.242], [3.311, 6.707, 12.738], [2.243, 8.799, 10.697], [9.15, 0.447, 11.286], [4.507, 5.22, 10.583], [9.81, 6.962, 9.907], [2.338, 2.895, 5.925], [7.859, 1.223, 11.867], [3.677, 6.39, 9.827], [8.438, 4.832, 10.358], [3.351, 7.867, 7.521], [0.69, 3.065, 5.793], [9.98, 10.101, 7.296], [4.397, 5.188, 6.035], [4.93, 10.186, 9.725], [5.95, 9.137, 9.059], [4.49, 5.798, 12.087], [5.934, 4.643, 5.832], [2.359, 10.478, 5.77], [3.961, 5.355, 7.604], [3.424, 9.337, 5.348], [2.252, 0.192, 7.402], [2.692, 1.472, 5.175], [4.458, 0.77, 8.61], [8.807, 7.499, 6.494], [10.143, 7.243, 7.357], [4.354, 6.725, 5.42], [10.395, 1.354, 11.822], [6.844, 2.771, 9.994], [5.93, 5.174, 9.856], [9.003, 0.622, 8.078], [7.481, 0.161, 7.648], [1.577, 9.984, 11.512], [3.654, 4.044, 23.101], [4.804, 2.293, 23.526], [7.849, 7.521, 19.383], [5.316, 2.139, 18.004], [0.025, 6.096, 18.13], [-0.056, 9.32, 18.279], [10.054, 2.303, 23.53], [6.497, 9.221, 19.807], [6.477, 7.428, 17.934], [1.273, 2.294, 19.792], [2.362, 2.3, 23.476], [0.912, 4.166, 18.032], [5.124, 4.044, 21.712], [9.051, 2.36, 19.664], [3.926, 0.64, 17.546], [5.123, 7.546, 21.709], [10.05, 9.302, 23.524], [5.3, 9.18, 18.068], [7.609, 9.3, 23.475], [7.651, 7.55, 21.518], [5.125, 0.547, 21.707], [2.966, 8.92, 15.867], [2.359, 9.297, 23.472], [1.331, 0.467, 17.982], [0.1, 5.75, 16.15], [2.403, 0.552, 21.517], [1.28, 9.326, 19.899], [2.401, 7.551, 21.512], [8.235, 2.284, 14.894], [4.801, 9.296, 23.522], [4.799, 5.794, 23.524], [7.575, 4.815, 15.314], [5.116, 5.8, 18.276], [0.989, 9.302, 21.999], [2.72, 0.621, 19.416], [7.652, 4.048, 21.52], [10.05, 5.799, 23.526], [8.949, 5.628, 19.318], [7.607, 5.803, 23.475], [9.302, 0.536, 17.908], [6.243, 2.296, 22.0], [7.925, 0.547, 19.427], [0.993, 2.303, 22.001], [4.025, 7.486, 17.892], [6.479, 5.756, 19.877], [7.654, 0.552, 21.519], [6.487, 0.476, 17.973], [7.611, 2.3, 23.476], [2.535, 4.122, 19.344], [3.652, 7.545, 23.098], [8.902, 7.549, 23.103], [7.791, 3.954, 19.373], [6.239, 5.796, 22.0], [8.905, 4.049, 23.104], [2.358, 5.801, 23.468], [3.657, 0.546, 23.1], [1.262, 5.889, 19.843], [0.003, 2.198, 18.086], [6.24, 9.298, 22.0], [-0.126, 7.551, 21.713], [1.089, 2.345, 16.245], [5.966, 2.356, 15.99], [3.544, 4.474, 17.487], [6.291, 4.06, 17.901], [8.906, 0.552, 23.104], [2.672, 7.614, 19.427], [-0.125, 0.555, 21.713], [2.403, 4.046, 21.515], [0.988, 5.8, 21.996], [9.01, 9.298, 19.739], [6.477, 2.264, 19.794], [-0.127, 4.05, 21.711], [5.622, 9.122, 15.952], [-0.131, 7.991, 14.027], [10.13, 5.727, 12.216], [9.29, 5.924, 14.492], [9.132, 9.46, 11.899], [1.289, 7.674, 17.973], [1.697, 4.324, 15.878], [4.15, 0.192, 14.41], [10.217, 9.558, 14.516], [4.29, 9.048, 14.901], [7.844, 8.532, 13.0], [4.046, 7.624, 13.816], [2.239, 0.518, 15.936], [6.418, 9.359, 12.995], [6.493, 0.978, 14.189], [0.222, 9.632, 16.116], [9.238, 7.685, 17.856], [8.73, 3.333, 17.384], [1.384, 4.0, 11.314], [7.562, 3.29, 16.013], [2.209, 5.624, 13.33], [3.784, 5.752, 19.755], [3.818, 9.399, 19.511], [3.785, 2.435, 19.374]]}, "notes_on_the_results": {"known_limit": "Where our DFT code holds a lanthanide's 4f shell in the core, it uses pslibrary's PAW files with an added f projector. That projector was set by agreement with VASP, so a repeat in VASP isn't wholly independent. "}, "run_times": ["melt and quench of 2 cells with the learned potential PET-MAD, 64 runs (168 atoms): 2,543 to 5,725 s each on 4 vCPUs (AMD EPYC, Intel Xeon).", "r²SCAN relaxation in our DFT code, 128 runs (168 atoms): 115 to 1,198 s each on 16 vCPUs (AMD EPYC, Intel Xeon).", "HSE06 single point in our DFT code, 4 runs (168 atoms): 693 to 1,513 s each on 16 vCPUs (AMD EPYC, Intel Xeon)."]}